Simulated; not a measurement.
{"formula": "Ba2CuTe2F2", "space_group": "P-4m2", "property": "relaxed structure and formation energy", "method": {"name": "r²SCAN+rVV10", "program": "dft"}, "notes": ["A learned potential took the relaxation's first steps, and DFT finished it. No distortion of lower symmetry was looked for, except any that an order of spins or orbitals brings, so the crystal may be unstable against one.", "The values with spin–orbit coupling rest on a further run, with no atom moved. All the others leave it out.", "The hull is built from a list of measured and predicted phases of these elements, in the same method. Most of those were relaxed by a learned potential and then loosely by DFT, which in a few left the potential's cell as it was.", "In our tests the cohesive energies of 22 transition metals missed by 0.4 eV per atom on average, and a compound carries its elements' errors in proportion.", "The states at the Fermi level are averaged over about 0.1 eV.", "A label such as F1 counts that element's sites, in the structure's order.", "The formation energy is relative to bcc Ba, fcc Cu, trigonal Te and F₂ molecules.", "Our list of phases has no other structure of this formula, so none was compared."], "caution": "Some of these results are doubtful; see the notes after them.", "structure": {"cell": {"a": 4.485, "c": 8.674}, "sites": [["Ba", "2g", 0, 0.5, 0.3359], ["Cu", "1a", 0, 0, 0], ["Te", "2g", 0, 0.5, 0.8532], ["F", "1c", 0.5, 0.5, 0.5], ["F", "1d", 0, 0, 0.5]], "relaxed_in": "r²SCAN+rVV10", "before_relaxation": {"source": "a calculated one from the Open Quantum Materials Database", "space_group": "P-4m2", "cell": {"a": 4.472, "c": 8.914}, "sites": [["Ba", "2g", 0, 0.5, 0.3344], ["Cu", "1a", 0, 0, 0], ["Te", "2g", 0, 0.5, 0.8545], ["F", "1c", 0.5, 0.5, 0.5], ["F", "1d", 0, 0, 0.5]]}}, "values": {"formation_energy_eV_per_atom": -2.416, "energy_above_hull_meV_per_atom": 33, "cohesive_energy_eV_per_atom": 4.61, "band_gap_eV": 0.0, "states_at_fermi_level_per_eV_per_atom": 0.54, "unenhanced_sommerfeld_coefficient_mJ_per_K2_per_mol_of_atoms": 1.27, "density_g_per_cm3": 6.01, "volume_Å3_per_atom": 24.92, "magnetic_order": "none", "formation_energy_with_spin_orbit_eV_per_atom": -2.424, "band_gap_with_spin_orbit_eV": 0.0, "states_at_fermi_level_with_spin_orbit_per_eV_per_atom": 0.38, "dimensions_of_bonding": 3, "is_polar": false, "nearest_neighbours_Å": {"Cu–Te": 2.58, "Ba–F": 2.66}, "neighbours": {"Ba": "4 F at 2.66 Å and 4 Te at 3.57 Å [BaF₄Te₄ square antiprism; 1 more Te at 4.19 Å]", "Cu": "4 Te at 2.58 Å [CuTe₄ tetrahedron, angles 104 to 121°]", "Te": "2 Cu at 2.58 Å (121° apart) and 4 Ba at 3.57 Å", "F1": "4 Ba at 2.66 Å", "F2": "4 Ba at 2.66 Å"}, "shortest_distances_of_other_pairs_Å": {"Ba–Cu": 3.68}, "lowest_mixture_of_other_formulas": [{"formula": "BaCuTeF", "space_group": "P4/nmm", "share_of_atoms": 0.571, "formation_energy_eV_per_atom": -2.161, "structure_is_from": "the Materials Project"}, {"formula": "Ba2TeF2", "space_group": "I4/mmm", "share_of_atoms": 0.179, "formation_energy_eV_per_atom": -3.399, "structure_is_from": "Alexandria"}, {"formula": "BaTe3", "space_group": "P-42_1m", "share_of_atoms": 0.143, "formation_energy_eV_per_atom": -1.085, "structure_is_from": "the Materials Project"}, {"formula": "BaF2", "space_group": "Fm-3m", "share_of_atoms": 0.107, "formation_energy_eV_per_atom": -4.222, "structure_is_from": "the Materials Project"}], "energy_above_that_mixture_meV_per_atom": 33}, "notes_on_the_results": {"notes": ["Through its 4 Te and 4 F, Ba shares faces with 4 Ba, edges with 4 Ba and 2 Cu, and corners with 4 Ba and 4 Cu. Through its 4 Te, Cu shares edges with 4 Ba, and corners with 8 Ba and 4 Cu (Cu–Te–Cu 121°).", "No lower state came from starting with parallel or opposed spins. The first, coarse run had moments, which died in the relaxation.", "Spin–orbit coupling's change in the states at the Fermi level is so large that it may come from a sharp peak in the density of states, and is then unreliable."], "on_the_method": {"known_error": "On compounds with a large volume per atom in our tests, it missed measured formation enthalpies by 0.06 eV per atom and volumes by 1.7% on average. Its competing phases and elements may have used any of our builds. Put on one zero, their energies agreed within 0.13 meV per atom in nine of ten, but about one magnetic run in fifty ended in another state."}}, "run_times": {"relaxation_and_ground_state": ["The learned potential PET-MAD, first guess at the structure, which DFT may not use (7 atoms): 10 s on 4 vCPUs (AMD EPYC).", "r²SCAN+rVV10 single point, 7 runs (7 atoms): from 12 s (294 k-points, light settings) to 31 s (294 k-points, spin-polarised, light settings) on 4 vCPUs (AMD EPYC), summing to 2.2 min.", "r²SCAN+rVV10 single point, 4 runs (14 atoms, spin-polarised, light settings): from 12 s to 16 s (both of those: 144 k-points) on 16 vCPUs (AMD EPYC), summing to 56 s.", "r²SCAN+rVV10 relaxation, 2 runs (7 atoms, 216 k-points, spin-polarised, 6 steps): 16 to 22 s each on 16 vCPUs (AMD EPYC).", "r²SCAN+rVV10 single point with band energies (7 atoms, 294 k-points, bands at 126 k-points): 12 s on 16 vCPUs (AMD EPYC).", "r²SCAN+rVV10 single point with density of states (7 atoms, 128 k-points, 1,024-point k-mesh for the density of states): 26 s on 4 vCPUs (AMD EPYC).", "r²SCAN+rVV10+SOC single point with density of states (7 atoms, 128 k-points, 1,024-point k-mesh for the density of states): 25 s on 16 vCPUs (AMD EPYC).", "Together these used 46 vCPU-minutes."]}}